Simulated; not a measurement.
{"formula": "C8H7N3O2", "space_group": "P-1", "property": "orbital make-up of the electronic states", "method": {"name": "r²SCAN+rVV10, with Löwdin's projections of the states", "program": "our DFT code", "known_error": "In our tests on 61 crystals, our DFT code and VASP agreed within 0.05 eV on a centre and 1 point on a share nine times in ten, but another choice of orbitals often changes a share by 10 to 60% of itself, and typically moves a centre by 0.1 eV, or by 0.3 for an early metal's d and 0.7 for a metal's p."}, "notes": ["Our DFT code projects the states on free atoms' orbitals, made orthogonal by Löwdin's method, and our own script averages over energy, so counts and shares are approximate.", "A shell's centre is the mean energy of the middle 80% of its filled states, over all its element's atoms, and its marks are the means around their 10% and 90% points. Its count includes its share of the bonds, so a formally empty shell has one too.", "What a shell has below the lowest energy that is counted, as in the 2s bands of N, O and F, is left out, so its count can be short.", "Energies are from the valence-band top, and states are counted down to −12 eV. A shell may have gaps between its marks, so its centre is a mean and needn't be a level. Weight in a distant band can pull a mark far out, and the centre too.", "The shares of the highest filled and the lowest empty state are means over any states that are degenerate with them. Those within 0.3 eV can differ, since a flatter band nearby can outweigh that state.", "The rest of the states lies in shells that aren't named, such as most elements' outer s, or in no orbital, as between the atoms.", "The remaining notes are on the crystal's structure and ground state.", "In a crystal of molecules, the gap in r²SCAN+rVV10 was typically 35 to 45% narrower than by G₀W₀ in our tests."], "values": {"filled_shells": {"C 2p": {"electrons_per_atom": 2.6, "centre_eV": -5.36, "lower_mark_eV": -9.6, "upper_mark_eV": -1.5}, "H 1s": {"electrons_per_atom": 0.7, "centre_eV": -5.73, "lower_mark_eV": -9.7, "upper_mark_eV": -3.2}, "O 2p": {"electrons_per_atom": 4.4, "centre_eV": -4.7, "lower_mark_eV": -9.0, "upper_mark_eV": -1.6}, "N 2p": {"electrons_per_atom": 3.2, "centre_eV": -4.26, "lower_mark_eV": -9.5, "upper_mark_eV": -0.7}}, "shares_within_0.3_eV_of_the_valence_band_top_percent": {"N 2p": 40, "C 2p": 39, "O 2p": 17, "H 1s": 3, "the rest": 1}, "shares_within_0.3_eV_of_the_conduction_band_bottom_percent": {"C 2p": 68, "N 2p": 24, "O 2p": 4, "the rest": 4}, "shares_of_the_highest_filled_state_percent": {"N 2p": 40, "C 2p": 35, "O 2p": 21, "H 1s": 3, "the rest": 1}, "shares_of_the_lowest_empty_state_percent": {"C 2p": 71, "N 2p": 20, "O 2p": 4, "H 1s": 1, "the rest": 4}}, "structure": {"cell": {"a": 5.412, "b": 7.554, "c": 9.686, "alpha": 73.81, "beta": 87.14, "gamma": 78}, "sites": [["C", "2i", 0.0182, 0.2787, 0.4625], ["C", "2i", 0.0188, 0.8423, 0.397], ["C", "2i", 0.0875, 0.4901, 0.7331], ["C", "2i", 0.0658, 0.0787, 0.1323], ["C", "2i", 0.1756, 0.0084, 0.6695], ["C", "2i", 0.2476, 0.8154, 0.3251], ["C", "2i", 0.2702, 0.9361, 0.1901], ["C", "2i", 0.3193, 0.4534, 0.1406], ["H", "2i", 0.0782, 0.1747, 0.0266], ["H", "2i", 0.2219, 0.4593, 0.043], ["H", "2i", 0.3547, 0.9816, 0.6154], ["H", "2i", 0.4038, 0.7029, 0.3735], ["H", "2i", 0.3776, 0.5864, 0.1291], ["H", "2i", 0.445, 0.919, 0.1315], ["H", "2i", 0.4846, 0.3388, 0.1594], ["O", "2i", 0.1764, 0.5787, 0.6005], ["O", "2i", 0.2099, 0.3565, 0.8196], ["N", "2i", 0.1534, 0.8925, 0.7986], ["N", "2i", 0.1527, 0.4157, 0.262], ["N", "2i", 0.2188, 0.2712, 0.384]], "relaxed_in": "r²SCAN+rVV10", "starting_structure": "a measured one from the Crystallography Open Database"}, "ground_state": {"method": "r²SCAN+rVV10", "program": "our DFT code", "energy_above_hull_meV_per_atom": 267, "magnetic_order": "none"}, "notes_on_the_results": {"notes": ["The remaining notes are on the crystal's structure and ground state.", "Its volume ends 8% smaller than in the measured structure from which it began. The calculation leaves out thermal and zero-point expansion."]}, "run_times": {"this_property": ["Our DFT code, r²SCAN+rVV10 single point with density of states (40 atoms, 60 k-points, 528-point k-mesh for the density of states): 70 s on 16 vCPUs (AMD EPYC)."]}}